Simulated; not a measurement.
{"formula": "Y2Cu2Sn3", "space_group": "Cmcm", "property": "plasma frequency and Fermi velocity", "method": {"name": "r²SCAN", "program": "The DFT code and BoltzTraP2 26.3.1", "known_error": "In our tests on 28 metals, its plasma frequencies missed the measured ones by 13% in the median and were mostly too high, most of all in the magnets Fe and FeSn, at 1.7 and 2.6 times the measured."}, "notes": ["BoltzTraP2 interpolated the bands from 6080 irreducible k-points. The sums over the Fermi surface are at 300 K, without spin–orbit coupling. The plasma frequency is Drude's, unscreened. All electrons are taken to have one mean free path λ, which isn't calculated. Correlations that make electrons heavier are left out.", "The remaining notes are on the crystal's structure and ground state.", "r²SCAN puts grey tin, the reference for Sn, about 0.1 eV per atom too far below white tin, the metal (against the real difference in Mehl et al., arXiv:2010.07168). So a metal's formation energy can be about 0.1 eV too high for each Sn atom, as our fit to measured intermetallics also finds, with a wide scatter. That changes its energy above the hull only where elemental Sn is a competing phase."], "structure": {"cell": {"a": 4.502, "b": 19.343, "c": 7.05}, "sites": [["Y", "4c", 0, 0.0407, 0.25], ["Y", "4c", 0, 0.8395, 0.25], ["Cu", "8f", 0, 0.2966, 0.5549], ["Sn", "4c", 0, 0.2143, 0.25], ["Sn", "8f", 0, 0.4272, 0.0451]], "relaxed_in": "r²SCAN", "starting_structure": "a guess, made by putting other elements into a known structure and scaling its cell"}, "values": {"plasma_frequency_eV": 2.79, "rms_fermi_velocity_1e5_m_per_s": 4.88, "resistivity_times_mean_free_path_1e-16_ohm_m2": 34.5, "lowest_plasma_frequency_eV": 1.93, "highest_plasma_frequency_eV": 3.27, "resistivity_times_mean_free_path_along_best_axis_1e-16_ohm_m2": 24.1, "resistivity_times_mean_free_path_along_worst_axis_1e-16_ohm_m2": 69.8}, "ground_state": {"method": "r²SCAN", "program": "dft", "energy_above_hull_meV_per_atom": 46, "magnetic_order": "none"}, "notes_on_the_results": {"notes": ["The plasma frequency is 3.27 eV along c, 2.99 along a and 1.93 along b, with a root mean square of 2.79. On their own k-mesh, these sums have 0.27 states per eV and atom at the Fermi level.", "The resistivity times λ is 24.1 × 10⁻¹⁶ Ω m² along c, 32.1 along a and 69.8 along b, with a harmonic mean of 34.5."]}, "run_times": {"this_property": ["r²SCAN single point with band energies, 17 runs (14 atoms, 162 k-points): from 7 s (bands at 62 k-points) to 2.1 min (bands at 1,130 k-points) on 16 vCPUs, summing to 11 min.", "BoltzTraP2, band interpolation and Boltzmann transport, 5 runs (14 atoms, 5 bands): from 3 s (62 irreducible k-points) to 28 s (2,261 irreducible k-points) on 4 vCPUs (AMD EPYC), summing to 48 s.", "BoltzTraP2, band interpolation and Boltzmann transport (14 atoms, 5 bands, 6,080 irreducible k-points): 1.8 min on 32 vCPUs (Intel Xeon).", "Together these used 4.0 vCPU-hours."]}}